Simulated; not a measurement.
{"material": "amorphous SiO₂/largely crystalline HfO₂ with an oxide layer of 50% Lu and 50% Mg", "family": "dipole layers between amorphous silica and largely crystalline hafnia", "design": {"dopant": "Mg", "codopant": "Lu", "share": 50}, "added_cations_1e14_per_cm2": {"Lu": 3.63, "Mg": 3.63}, "method": "Learned potentials made this structure. NEP89 quenched the two films, and PET-MAD relaxed them, and then, with every mass set to 25 u, melted the middle of the stack at 5000 K, held it at 3200 K for 4.5 ps, cooled it to 1400 K in 9 ps and then to 100 K, and relaxed it. r²SCAN at 500 eV (PAW, Γ point, dipole correction) then relaxed it for up to 12 steps, towards 0.12 eV/Å. Atoms tagged 0 stayed where the potentials put them, and those tagged 2 moved as one body. The undoped stacks' and crystalline oxides' values were calculated beforehand in the DFT code, with the same PAW files. A threshold shift is the vacuum step of a blank, which is the same stack with a layer of HfO₂, less this stack's.", "check_against_measurements": "This method missed its check: for six elements, differences between mean shifts were 0.32 V off, where 0.25 was allowed and predicting no change gives 0.44. That supports a large change's direction, and not its size. The other quantities are unchecked. No measured shift was compared for Lu.", "limits": "There is no silicon channel, gate metal or fixed charge, and the layer was put at the interface by hand. The potentials have no explicit long-range electrostatics. PET-MAD's energies favour large dipoles more than r²SCAN's do, so it probably exaggerates differences between layers. The slab's free faces can set its gap. The melt's height is fixed by an assumed volume for each oxide, which the added thickness mostly repeats.", "note": "This is one small glass. Its step scatters from glass to glass by 0.6 to 1.2 V, depending on the layer, so only the mean of many is a prediction. A state's shares are as the DFT code divides it among the atoms, and another division would give other shares.", "zero_of_the_shifts": "The blank only adds HfO₂ to HfO₂, which should shift nothing, yet its vacuum step lies 0.26 ± 0.05 V from that of the stack with no layer, for an unknown cause. So the zero of these shifts is unsure by about that much, and those from the blank were mostly more negative than the measured ones.", "threshold_shift_of_all_cells_V": {"mean": -0.289, "standard_error": 0.077, "cells": 128, "mean_from_the_stack_with_no_layer": -0.025}, "r2SCAN": {"vacuum_step_hafnia_less_silica_eV": -1.05, "slab_gap_eV": 3.914, "highest_filled_state_shares": {"O": 0.95, "Si": 0.0, "Hf": 0.04, "Mg": 0.0, "Lu": 0.01}, "lowest_empty_state_shares": {"O": 0.41, "Si": 0.0, "Hf": 0.57, "Mg": 0.0, "Lu": 0.02}, "threshold_shift_V": -0.775, "largest_force_left_eV_per_angstrom": 0.091, "dopants": {"Lu": {"effective_coordination_number": 4.05, "oxygen_bond_angstrom": 2.138, "share_of_its_oxygens_on_Si": 0.75, "share_of_its_oxygens_on_Hf": 0.44}, "Mg": {"effective_coordination_number": 4.16, "oxygen_bond_angstrom": 2.019, "share_of_its_oxygens_on_Si": 0.71, "share_of_its_oxygens_on_Hf": 0.41}}, "Si_O_Si_bridges": 39, "oxygens_on_one_Si": 18, "O_O_bonds": 0}, "structure_from_the_learned_potentials": {"cell_angstrom": [10.5, 10.5, 29.0], "elements": "O Si O O O O O O Si Si O O O Si O O O Si O O Si O O O Si Si O Si Si Si Si O O O O O O Si Si O Si O Si O O O O O Si Si O O O Si O O O Si O O Si O Si O O Si Si O O O O O Hf O O O Hf O O O O O O O O O Hf O Hf O O O O O O O Hf O O O O O Hf O Hf O O O Hf O Hf Hf Hf O O O Hf O Hf Hf O O O Hf Hf O Hf O Hf O O Hf O O O Hf O Hf Hf Hf O Hf O O O Mg O Mg O O Lu Mg O Lu O Mg O O Lu O O Lu", "tags": "110000110001111101010001101100011000100010010101110001001001010101101000212111222211222212122122111221111212222212121111211221222122111112122111111111111111111111", "positions_angstrom": [[0.313, 6.459, 11.738], [0.874, 1.13, 9.573], [7.84, 9.416, 5.944], [8.157, 5.403, 7.734], [1.144, 0.239, 6.191], [3.814, 4.537, 5.932], [6.55, 8.858, 10.657], [6.872, 0.969, 9.951], [5.002, 1.686, 6.467], [2.759, 5.348, 6.894], [5.724, 2.92, 5.721], [2.962, 10.146, 14.74], [4.464, 0.039, 10.13], [3.26, 10.394, 11.261], [8.234, 6.203, 12.311], [6.513, 0.484, 14.078], [7.448, 3.324, 9.242], [9.511, 5.475, 11.656], [1.737, 1.59, 8.313], [3.497, 9.068, 12.073], [8.158, 5.497, 6.106], [0.932, 2.723, 5.993], [3.029, 6.828, 6.313], [9.254, 4.991, 10.106], [9.691, 9.587, 12.03], [9.995, 9.21, 8.997], [9.617, 8.825, 10.531], [2.752, 1.076, 14.021], [6.322, 9.556, 6.51], [4.019, 7.942, 6.929], [8.679, 4.283, 8.784], [4.951, 5.491, 10.354], [0.471, 8.907, 12.741], [1.177, 5.092, 6.793], [6.14, 9.698, 8.128], [0.122, 8.522, 5.948], [9.607, 0.777, 17.797], [4.744, 5.787, 8.791], [5.435, 4.437, 6.175], [9.903, 0.354, 9.046], [5.59, 5.466, 13.852], [5.652, 0.36, 5.85], [0.051, 3.935, 6.571], [5.102, 4.346, 12.704], [9.838, 3.474, 7.966], [5.101, 2.942, 10.459], [8.956, 8.503, 7.984], [1.825, 0.158, 10.454], [0.733, 7.313, 13.075], [6.119, 2.343, 9.388], [4.578, 7.365, 8.365], [5.369, 8.294, 6.097], [9.338, 4.465, 5.617], [7.949, 10.322, 14.354], [8.583, 6.984, 5.706], [2.973, 9.179, 6.838], [0.237, 2.381, 10.346], [1.333, 9.26, 6.795], [5.412, 1.902, 8.012], [1.268, 1.791, 14.097], [9.041, 8.372, 6.362], [8.942, 1.079, 14.688], [1.845, 1.586, 6.694], [9.676, 0.657, 11.873], [5.596, 4.886, 7.738], [4.359, 4.198, 11.255], [5.971, 9.981, 9.749], [3.397, 1.702, 6.284], [3.375, 4.066, 17.54], [3.217, 5.222, 8.477], [0.969, 8.95, 8.352], [6.674, 5.241, 5.477], [6.545, 7.723, 23.097], [6.614, 5.952, 19.728], [0.001, 5.984, 23.47], [9.311, 6.146, 19.576], [5.106, 0.529, 19.352], [8.959, 2.799, 19.909], [2.443, 9.481, 23.518], [5.248, 9.472, 23.467], [2.762, 4.225, 21.694], [0.042, 4.236, 21.507], [3.787, 2.438, 19.877], [6.378, 2.078, 19.296], [2.444, 5.975, 23.511], [8.018, 0.726, 21.706], [6.544, 0.724, 23.094], [7.69, 9.477, 23.523], [9.727, 8.05, 15.979], [0.048, 0.728, 21.51], [9.498, 9.563, 19.892], [10.494, 2.488, 23.461], [2.768, 0.726, 21.702], [6.879, 4.61, 14.391], [5.298, 7.718, 21.508], [8.02, 7.73, 21.712], [5.29, 7.661, 19.461], [8.825, 8.12, 17.955], [6.422, 9.457, 19.033], [5.291, 4.222, 21.501], [2.438, 2.48, 23.512], [1.857, 1.234, 16.752], [7.077, 3.813, 19.75], [4.064, 9.28, 19.931], [3.78, 2.2, 16.799], [0.05, 7.742, 21.518], [0.407, 9.774, 15.818], [8.014, 4.232, 21.7], [3.882, 5.975, 21.984], [7.685, 2.477, 23.512], [9.132, 5.98, 21.996], [1.294, 4.229, 23.09], [2.155, 9.599, 16.834], [5.297, 0.719, 21.506], [3.341, 8.069, 16.28], [5.247, 5.968, 23.462], [7.722, 6.353, 17.958], [5.756, 6.955, 17.576], [10.475, 7.813, 19.195], [10.471, 1.456, 15.953], [5.243, 2.476, 23.459], [2.189, 7.008, 13.596], [8.004, 4.359, 18.084], [1.3, 7.73, 23.1], [1.294, 0.729, 23.095], [3.814, 6.026, 19.738], [3.883, 9.476, 21.989], [7.69, 5.973, 23.521], [9.128, 2.481, 21.987], [4.455, 5.554, 15.001], [10.5, 9.488, 23.481], [3.878, 2.476, 21.982], [4.049, 0.394, 17.668], [3.811, 2.138, 14.724], [1.435, 9.715, 18.838], [10.114, 4.0, 18.588], [1.142, 5.296, 18.865], [6.54, 4.225, 23.089], [0.334, 0.744, 19.36], [9.136, 9.481, 22.001], [2.768, 7.728, 21.705], [2.685, 4.163, 19.415], [1.091, 2.672, 19.268], [0.784, 7.729, 17.352], [5.698, 7.014, 13.337], [7.07, 7.782, 12.137], [10.281, 3.286, 16.757], [8.174, 9.957, 18.326], [8.126, 9.272, 15.594], [10.164, 6.97, 14.287], [3.787, 8.194, 13.962], [8.821, 1.487, 10.402], [5.669, 2.498, 16.491], [1.076, 2.974, 12.214], [3.117, 1.125, 12.401], [8.642, 5.528, 14.291], [8.55, 6.303, 16.134], [8.346, 9.288, 12.998], [3.917, 6.137, 16.846], [9.895, 4.215, 12.631], [2.806, 3.942, 11.471], [6.012, 2.492, 14.521]]}, "structure_after_r2SCAN": {"cell_angstrom": [10.5, 10.5, 29.0], "elements": "O Si O O O O O O Si Si O O O Si O O O Si O O Si O O O Si Si O Si Si Si Si O O O O O O Si Si O Si O Si O O O O O Si Si O O O Si O O O Si O O Si O Si O O Si Si O O O O O Hf O O O Hf O O O O O O O O O Hf O Hf O O O O O O O Hf O O O O O Hf O Hf O O O Hf O Hf Hf Hf O O O Hf O Hf Hf O O O Hf Hf O Hf O Hf O O Hf O O O Hf O Hf Hf Hf O Hf O O O Mg O Mg O O Lu Mg O Lu O Mg O O Lu O O Lu", "tags": "110000110001111101010001101100011000100010010101110001001001010101101000212111222211222212122122111221111212222212121111211221222122111112122111111111111111111111", "positions_angstrom": [[0.497, 6.412, 11.523], [0.88, 1.111, 9.566], [7.84, 9.416, 5.944], [8.157, 5.403, 7.734], [1.144, 0.239, 6.191], [3.814, 4.537, 5.932], [6.608, 8.886, 10.668], [6.9, 0.962, 9.943], [5.002, 1.686, 6.467], [2.759, 5.348, 6.894], [5.724, 2.92, 5.721], [3.113, 10.052, 14.532], [4.486, 0.025, 10.014], [3.304, 10.335, 11.136], [8.405, 6.235, 12.211], [6.609, 0.324, 13.983], [7.448, 3.324, 9.242], [9.658, 5.491, 11.557], [1.737, 1.59, 8.313], [3.567, 8.992, 11.9], [8.158, 5.497, 6.106], [0.932, 2.723, 5.993], [3.029, 6.828, 6.313], [9.319, 4.962, 10.063], [9.811, 9.509, 12.009], [9.995, 9.21, 8.997], [9.631, 8.776, 10.512], [2.911, 0.995, 13.851], [6.322, 9.556, 6.51], [4.019, 7.942, 6.929], [8.679, 4.283, 8.784], [4.992, 5.482, 10.341], [0.651, 8.83, 12.598], [1.177, 5.092, 6.793], [6.14, 9.698, 8.128], [0.122, 8.522, 5.948], [9.806, 0.627, 17.521], [4.744, 5.787, 8.791], [5.435, 4.437, 6.175], [9.903, 0.354, 9.046], [5.768, 5.342, 13.735], [5.652, 0.36, 5.85], [0.051, 3.935, 6.571], [5.245, 4.233, 12.604], [9.838, 3.474, 7.966], [5.095, 2.902, 10.407], [8.956, 8.503, 7.984], [1.838, 0.11, 10.399], [0.956, 7.232, 12.872], [6.141, 2.324, 9.367], [4.578, 7.365, 8.365], [5.369, 8.294, 6.097], [9.338, 4.465, 5.617], [8.064, 10.244, 14.333], [8.583, 6.984, 5.706], [2.973, 9.179, 6.838], [0.261, 2.363, 10.352], [1.333, 9.26, 6.795], [5.412, 1.902, 8.012], [1.42, 1.692, 13.956], [9.041, 8.372, 6.362], [9.014, 1.049, 14.564], [1.845, 1.586, 6.694], [9.756, 0.576, 11.854], [5.596, 4.886, 7.738], [4.423, 4.169, 11.208], [6.005, 9.976, 9.737], [3.397, 1.702, 6.284], [3.507, 3.892, 17.255], [3.217, 5.222, 8.477], [0.969, 8.95, 8.352], [6.674, 5.241, 5.477], [6.784, 7.504, 22.744], [6.834, 5.761, 19.412], [0.241, 5.765, 23.117], [9.541, 5.886, 19.277], [5.368, 0.282, 19.0], [9.177, 2.607, 19.568], [2.683, 9.261, 23.164], [5.488, 9.253, 23.113], [3.001, 4.006, 21.34], [0.282, 4.017, 21.154], [3.998, 2.222, 19.486], [6.618, 1.848, 18.995], [2.683, 5.755, 23.158], [8.257, 0.507, 21.353], [6.783, 0.504, 22.74], [7.929, 9.258, 23.17], [9.931, 7.921, 15.735], [0.288, 0.508, 21.157], [9.724, 9.362, 19.549], [10.733, 2.268, 23.108], [3.007, 0.506, 21.349], [7.079, 4.48, 14.198], [5.538, 7.498, 21.155], [8.26, 7.511, 21.359], [5.52, 7.458, 19.123], [9.061, 7.867, 17.696], [6.666, 9.235, 18.681], [5.53, 4.003, 21.147], [2.677, 2.26, 23.159], [2.007, 1.069, 16.616], [7.306, 3.591, 19.405], [4.292, 9.067, 19.588], [3.948, 2.025, 16.634], [0.29, 7.522, 21.164], [0.574, 9.645, 15.548], [8.254, 4.012, 21.347], [4.121, 5.755, 21.63], [7.924, 2.257, 23.159], [9.372, 5.761, 21.643], [1.533, 4.01, 22.737], [2.346, 9.441, 16.564], [5.536, 0.5, 21.152], [3.544, 7.929, 16.007], [5.486, 5.749, 23.109], [7.899, 6.152, 17.636], [5.934, 6.741, 17.248], [10.702, 7.6, 18.892], [10.648, 1.346, 15.741], [5.482, 2.256, 23.106], [2.42, 6.885, 13.342], [8.221, 4.174, 17.746], [1.539, 7.511, 22.747], [1.534, 0.51, 22.742], [4.034, 5.836, 19.386], [4.123, 9.256, 21.636], [7.929, 5.754, 23.168], [9.367, 2.261, 21.634], [4.637, 5.346, 14.87], [10.739, 9.269, 23.128], [4.118, 2.257, 21.629], [4.26, 0.154, 17.351], [3.963, 2.033, 14.566], [1.646, 9.485, 18.559], [10.328, 3.872, 18.317], [1.377, 5.167, 18.552], [6.779, 4.005, 22.735], [0.563, 0.547, 19.034], [9.376, 9.261, 21.648], [3.008, 7.509, 21.352], [2.857, 3.958, 19.125], [1.286, 2.519, 18.985], [0.992, 7.543, 17.021], [5.857, 6.892, 13.222], [7.217, 7.76, 12.075], [10.511, 3.192, 16.471], [8.381, 9.736, 17.841], [8.281, 9.276, 15.642], [10.418, 6.84, 14.08], [3.987, 8.103, 13.771], [8.844, 1.443, 10.442], [5.832, 2.367, 16.325], [1.178, 2.98, 12.174], [3.254, 1.077, 12.246], [8.862, 5.348, 14.08], [8.706, 6.2, 15.817], [8.528, 9.168, 13.045], [3.996, 5.976, 16.666], [10.0, 4.245, 12.582], [2.869, 3.96, 11.436], [6.17, 2.389, 14.361]]}, "run_times": ["melt and quench of 2 cells with the learned potential PET-MAD, 64 runs (162 atoms): 2,270 to 4,951 s each on 4 vCPUs (AMD EPYC, Intel Xeon).", "r²SCAN relaxation, 128 runs (162 atoms): 87 to 965 s each on 16 vCPUs (AMD EPYC, Intel Xeon).", "HSE06 single point, 4 runs (162 atoms): 624 to 1,263 s each on 16 vCPUs (AMD EPYC, Intel Xeon)."]}